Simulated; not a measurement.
{"formula": "YBiGeO5", "space_group": "Pbca", "property": "orbital make-up of the electronic states", "method": {"name": "r²SCAN, with Löwdin's projections of the states", "program": "our DFT code", "known_error": "In our tests on 61 crystals, our DFT code and VASP agreed within 0.05 eV on a centre and 1 point on a share nine times in ten, but another choice of orbitals often changes a share by 10 to 60% of itself, and typically moves a centre by 0.1 eV, or by 0.3 for an early metal's d and 0.7 for a metal's p."}, "notes": ["Our DFT code projects the states on free atoms' orbitals, made orthogonal by Löwdin's method, and our own script averages over energy, so counts and shares are approximate.", "A shell's centre is the mean energy of the middle 80% of its filled states, over all its element's atoms, and its marks are the means around their 10% and 90% points. Its count includes its share of the bonds, so a formally empty shell has one too.", "What a shell has below the lowest energy that is counted, as in the 2s bands of N, O and F, is left out, so its count can be short.", "Energies are from the valence-band top, and states are counted down to −12 eV, or −17 for Bi 6s and Ge 4s. A shell may have gaps between its marks, so its centre is a mean and needn't be a level. Weight in a distant band can pull a mark far out, and the centre too.", "The shares of the highest filled and the lowest empty state are means over any states that are degenerate with them. Those within 0.3 eV can differ, since a flatter band nearby can outweigh that state.", "The rest of the states lies in shells that aren't named, such as most elements' outer s, or in no orbital, as between the atoms. Most metals' empty p shells aren't projected on, so their neighbours' counts and shares take in part of that weight.", "The d shell of Y is wide enough to take in part of the neighbours' states, so its weight in the filled states can be too high.", "These states are calculated without spin–orbit coupling, which would split Bi 6p.", "The remaining notes are on the crystal's structure and ground state.", "With spin–orbit coupling a gap in r²SCAN is usually too narrow, so it needn't be nearer the real one than the gap without."], "caution": "The crystal's structure or ground state is in some doubt; see the notes after the results.", "structure": {"cell": {"a": 5.351, "b": 15.274, "c": 11.066}, "sites": [["Y", "8c", 0.01, 0.0531, 0.141], ["Bi", "8c", 0.0441, 0.7375, 0.1475], ["Ge", "8c", 0.0076, 0.0967, 0.5962], ["O", "8c", 0.0621, 0.1984, 0.6693], ["O", "8c", 0.1415, 0.5216, 0.81], ["O", "8c", 0.1869, 0.6251, 0.0267], ["O", "8c", 0.1982, 0.5631, 0.542], ["O", "8c", 0.2489, 0.1519, 0.2644]], "relaxed_in": "r²SCAN", "starting_structure": "a calculated one from the Materials Project"}, "values": {"filled_shells": {"Y 4d": {"electrons_per_atom": 1.1, "centre_eV": -2.64, "lower_mark_eV": -4.9, "upper_mark_eV": -1.1}, "Bi 6s": {"electrons_per_atom": 1.7, "centre_eV": -7.73, "lower_mark_eV": -9.4, "upper_mark_eV": -0.5}, "Bi 6p": {"electrons_per_atom": 1.4, "centre_eV": -3.12, "lower_mark_eV": -5.0, "upper_mark_eV": -0.7}, "Ge 4s": {"electrons_per_atom": 0.5, "centre_eV": -6.61, "lower_mark_eV": -7.7, "upper_mark_eV": -5.7}, "Ge 4p": {"electrons_per_atom": 1.0, "centre_eV": -3.8, "lower_mark_eV": -4.6, "upper_mark_eV": -2.2}, "O 2p": {"electrons_per_atom": 5.0, "centre_eV": -2.12, "lower_mark_eV": -4.9, "upper_mark_eV": -0.5}}, "shares_within_0.3_eV_of_the_valence_band_top_percent": {"O 2p": 79, "Bi 6s": 11, "Bi 6p": 6, "Y 4d": 1, "the rest": 2}, "shares_within_0.3_eV_of_the_conduction_band_bottom_percent": {"Bi 6p": 51, "O 2p": 14, "Y 4d": 6, "Ge 4s": 5, "Ge 4p": 1, "Bi 6s": 1, "the rest": 22}, "shares_of_the_highest_filled_state_percent": {"O 2p": 79, "Bi 6s": 12, "Bi 6p": 5, "Y 4d": 1, "Ge 4p": 1, "the rest": 2}, "shares_of_the_lowest_empty_state_percent": {"Bi 6p": 50, "O 2p": 10, "Ge 4s": 6, "Y 4d": 1, "Ge 4p": 1, "the rest": 32}}, "ground_state": {"method": "r²SCAN", "program": "our DFT code", "energy_above_hull_meV_per_atom": 0, "magnetic_order": "none"}, "notes_on_the_results": {"notes": ["The remaining notes are on the crystal's structure and ground state.", "The ground state's band edges weren't searched for again with spin–orbit coupling, so its gap with that may be too wide.", "Without spin–orbit coupling, a wide gap in r²SCAN of an oxide of Bi is typically within about 10% of the measured edge of absorption."]}, "run_times": {"this_property": ["Our DFT code, r²SCAN single point with density of states (64 atoms, 45 k-points, 220-point k-mesh for the density of states): 3.3 min on 16 vCPUs (AMD EPYC)."]}}